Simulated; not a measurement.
{"formula": "Y6Rh5In", "space_group": "Immm", "property": "optical response and colour of a metal", "method": {"name": "r²SCAN", "program": "dft", "known_error": "In our tests on 21 metals, its reflectance near 633 nm missed the measured one by 4 percentage points in the median, but by 19 to 28 in copper, TiN and AuAl₂, and in an earlier test by 38 in VN."}, "notes": ["The spectrum is that of independent particles, without local fields or spin–orbit coupling. The free electrons' damping isn't calculated, but taken as 0.1 eV. The transitions between bands are smeared by 0.1 eV, and their lifetimes, which would smooth peaks and dips, are left out.", "A reflectance is a flat surface's at normal incidence, and the colour is that of its mirror reflection in daylight. They and ε are means over polarisations. The film is free-standing and has that mean ε, and the sunlight is AM1.5G. The sphere is far smaller than the wavelength, and a value for a range is a mean over photon energy. The dip is the lowest clear local minimum from 390 to 750 nm, and its place is only rough.", "The lowest plasmon is taken as the first energy at which ε₁ rises through zero with an ε₂ under 2, or under 5 if that zero is sharp. The strongest peak of energy loss can lie far higher. Over 8 eV ε₁ often grazes zero, so the plasmon can be many eV wide, and another zero could have counted. Its energy hasn't been tested against measurement."], "structure": {"cell": {"a": 4.889, "b": 7.024, "c": 14.663}, "sites": [["Y", "4g", 0, 0.2331, 0], ["Y", "8l", 0, 0.258, 0.3276], ["Rh", "2b", 0, 0.5, 0.5], ["Rh", "4i", 0, 0, 0.1682], ["Rh", "4j", 0.5, 0, 0.3379], ["In", "2c", 0.5, 0.5, 0]], "relaxed_in": "r²SCAN", "starting_structure": "a calculated one from the Alexandria database"}, "values": {"unscreened_plasma_energy_of_free_electrons_eV": 4.56, "least_unscreened_plasma_energy_over_polarisations_eV": 4.44, "polarisation_of_plasmon_and_onset": "none, as they are those of the mean ε", "lowest_plasmon_eV": 11.18, "interband_onset_eV": null, "reflectance_percent": {"450 nm": 37, "550 nm": 38, "633 nm": 50, "650 nm": 53}, "permittivity_at_633_nm": {"ε1": -3.5, "ε2": 8.4}, "dip_in_reflectance": {"wavelength_nm": 460, "reflectance_percent": 36}, "interband_ε2": {"0.5 eV": 66, "0.75 eV": 32, "1 eV": 23, "1.25 eV": 18, "1.5 eV": 13, "2 eV": 8.0, "3 eV": 9.6, "5 eV": 9.8}, "plasmonic_quality_−ε1/ε2_at_633_nm": 0.42, "colour_CIELAB": {"L*": 69, "a*": 8, "b*": 4, "C*": 9}, "sunlight_absorbed_by_an_opaque_piece_percent": 40, "daylight_through_a_10_nm_film_percent": 46, "width_of_hyperbolic_range_eV": 0.0, "absorption_of_a_small_sphere_in_water_um2_per_um3": {"400 to 700 nm": 23, "700 to 1350 nm": 6.9}, "mean_interband_ε2_from_800_to_2500_nm": 26}, "ground_state": {"method": "r²SCAN", "program": "dft", "energy_above_hull_meV_per_atom": 65, "magnetic_order": "none"}, "notes_on_the_results": {"notes": ["The free electrons' plasma energy is 4.56 eV (4.7 along a, 4.5 along b and 4.4 along c). The mean ε₁ first rises through zero at 2.22 eV, but with an ε₂ of 8.0 that is too damped to count as a plasmon. The lowest zero that is sharp, or has little loss, is the plasmon at 11.18 eV.", "Up to 8 eV, the mean ε₂ of the transitions between bands has a local peak of 12 at 4.1 eV. It is already over 1 at 0.3 eV, the lowest energy that is looked at, so no onset is given. A clear window, in which it stays under 1 just above the plasmon, is looked for only where the plasmon lies under 5 eV.", "At 633 nm, depending on the polarisation, it reflects 47% along a, 53% along b and 52% along c, a contrast of 6 points.", "Between 0.5 and 5 eV, a small sphere of it in water absorbs with its most prominent peak at 2.08 eV, where its cross-section for each volume is 27 μm² per μm³ and ε is −2.0 + 7.4i for the polarisation that absorbs most. By 5 eV that cross-section has risen further, to 50. The sphere's plasmon needs ε₁ near −3.5 and a small ε₂.", "From 4.42 eV to 4.65 eV, ε₁ is negative for one polarisation and positive for another. But to count as hyperbolic it has to be larger in size than ε₂ in both, and no such range is 0.05 eV wide. Within that stretch it comes nearest at 4.59 eV, where ε is 0.61 + 11i along a, −0.43 + 11i along b and −0.55 + 10i along c."]}, "run_times": {"this_property": ["r²SCAN single point with independent-particle optics (12 atoms, 243 k-points, 212 bands, k·p interpolation between the k-points): 4.2 min on 4 vCPUs (Intel Xeon)."]}}